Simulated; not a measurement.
{"formula": "GaMoSbO6", "space_group": "P4_2nm", "property": "band gap", "method": {"name": "HSE06, without phonons or spin–orbit coupling", "program": "dft", "known_error": "In our one test on a magnet of a 4d or 5d metal HSE06's gap was about 2 eV wider than the measured one, and in 44 magnetic insulators of 3d metals it missed by 0.7 eV on average."}, "notes": ["Whether the gap is direct is judged in the zone of the magnetic cell, which is twice as large as the crystal's primitive cell and folds its bands.", "Spin–orbit coupling, which is left out, may change this gap.", "The remaining notes are on the crystal's structure and ground state.", "r²SCAN can choose the wrong magnetic order, or give one to a crystal that really has none."], "caution": "Some of these results are doubtful; see the notes after them.", "structure": {"cell": {"a": 4.621, "c": 9.297}, "sites": [["Ga", "2a", 0, 0, 0], ["Mo", "2a", 0, 0, 0.3324], ["Sb", "2a", 0, 0, 0.6658], ["O", "4c", 0.194, 0.194, 0.8331], ["O", "4c", 0.1958, 0.1958, 0.1629], ["O", "4c", 0.1976, 0.1976, 0.5016]], "relaxed_in": "r²SCAN", "starting_structure": "a calculated one from the Alexandria database"}, "values": {"band_gap_eV": 1.87, "gap_type": "indirect", "least_direct_gap_eV": 2.0, "band_gap_with_spin_orbit_eV": null}, "ground_state": {"method": "r²SCAN", "program": "dft", "energy_above_hull_meV_per_atom": 60, "band_gap_eV": 0.51, "band_gap_with_spin_orbit_eV": 0.51, "magnetic_order": "antiferromagnetic"}, "notes_on_the_results": {"notes": ["HSE06 can hold up moments and open a false gap in a compound of a 4d or 5d metal that is really a metal, as many ruthenates and molybdates are.", "HSE06 with spin–orbit coupling isn't set up here for magnets. The change that the coupling makes in r²SCAN would leave a gap of 1.87 eV, but what it does to this partly filled shell there needn't hold in HSE06.", "The remaining notes are on the crystal's structure and ground state.", "In its magnetic order, a distortion strains the crystal by up to 0.6% and shifts atoms by up to 0.02 Å, which is averaged out in the structure that is given."]}, "run_times": {"this_property": ["HSE06 single point with band energies (36 atoms, 20 k-points, bands at 7 k-points, spin-polarised): 4.2 min on 16 vCPUs (AMD EPYC)."]}}